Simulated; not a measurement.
{"material": "amorphous As₃₅Sb₁₂Te₅₃", "nominal_atomic_percent": {"As": 35.0, "Sb": 12.0, "Te": 53.0}, "how_its_cells_were_made": "A learned potential (a NEP) cooled 6 melts of about 100 atoms (starting temperature 1200 K) at 0.7 K/ps, under 0.3 GPa, and another, PET-MAD, annealed them. VASP, in r²SCAN+rVV10 without spin, then relaxed each glass's atoms and volume at 0 K. The melts were cooled under a load, which was chosen to bring six trial glasses near their measured densities. So fast a quench leaves more disorder than a real glass has, and the composition may really crystallise or unmix.", "cell": "Number 5 of 6. One cell's values scatter about the glass's.", "atoms_in_the_cell": {"As": 34, "Sb": 12, "Te": 52}, "structure": {"method": "A learned potential's quench, last relaxed in r²SCAN+rVV10 by our DFT code.", "cubic_cell_side_angstrom": 14.766, "positions_angstrom": {"As": [[13.71, 13.54, 6.78], [10.51, 14.02, 4.72], [3.88, 1.85, 10.63], [13.44, 8.29, 13.49], [0.65, 2.87, 1.51], [6.95, 1.48, 8.38], [2.29, 9.12, 6.85], [0.71, 9.66, 13.8], [14.32, 9.11, 8.41], [9.48, 14.61, 12.78], [14.38, 7.06, 11.53], [3.1, 7.82, 4.92], [3.43, 0.49, 12.67], [6.65, 11.45, 0.59], [7.13, 12.69, 7.76], [6.47, 13.48, 3.97], [5.59, 13.96, 6.26], [5.83, 9.49, 12.06], [1.02, 0.85, 13.08], [10.82, 1.92, 12.65], [5.81, 12.97, 13.6], [7.69, 7.84, 0.33], [9.45, 10.31, 0.77], [11.24, 13.5, 7.01], [0.72, 9.9, 1.5], [3.25, 9.74, 1.48], [4.18, 9.8, 3.81], [6.05, 0.71, 10.58], [0.83, 7.15, 7.55], [3.52, 8.68, 8.99], [5.74, 9.28, 14.51], [10.55, 8.91, 5.39], [0.86, 7.56, 2.19], [3.06, 7.3, 1.07]], "Sb": [[8.68, 4.1, 1.03], [12.47, 0.19, 10.39], [4.16, 2.46, 14.39], [1.04, 13.01, 3.58], [3.83, 1.82, 5.82], [5.64, 6.05, 3.2], [11.78, 12.08, 3.34], [12.24, 5.13, 3.43], [10.14, 10.15, 12.93], [1.46, 13.3, 10.08], [11.67, 5.84, 7.53], [8.31, 8.85, 8.71]], "Te": [[6.45, 6.71, 9.58], [1.97, 14.62, 7.55], [1.84, 4.07, 14.25], [8.99, 3.04, 8.88], [5.33, 13.07, 9.71], [8.58, 5.31, 10.54], [13.53, 13.89, 1.96], [0.72, 12.98, 13.18], [4.93, 3.89, 11.93], [1.68, 3.75, 5.73], [6.25, 10.28, 7.32], [14.13, 4.54, 8.33], [1.99, 0.66, 1.29], [11.12, 3.76, 5.57], [12.46, 8.12, 10.04], [11.66, 9.01, 1.51], [0.54, 1.27, 10.37], [7.34, 1.21, 3.84], [1.43, 9.91, 10.15], [3.34, 12.62, 6.16], [14.44, 0.49, 4.62], [4.66, 13.15, 1.18], [6.3, 5.6, 14.75], [10.08, 12.84, 1.12], [14.33, 11.27, 5.26], [9.28, 7.48, 12.97], [10.83, 10.47, 7.46], [12.25, 3.7, 10.2], [4.02, 11.33, 12.59], [4.81, 2.68, 3.24], [13.54, 12.43, 9.56], [5.33, 3.39, 7.62], [8.11, 2.18, 12.67], [5.06, 6.52, 5.98], [6.54, 8.84, 3.19], [8.84, 7.19, 6.46], [10.06, 6.88, 2.61], [2.23, 4.37, 3.12], [9.74, 13.76, 10.35], [8.08, 4.7, 3.77], [2.57, 6.26, 9.3], [12.3, 1.17, 7.71], [7.58, 1.47, 0.75], [12.87, 7.54, 5.56], [13.84, 6.44, 0.63], [13.18, 4.93, 12.53], [8.62, 12.2, 4.93], [11.13, 2.55, 2.41], [12.42, 2.23, 14.72], [2.5, 7.77, 13.33], [12.82, 12.73, 14.1], [7.84, 11.18, 11.52]]}}, "density": {"method": "The volume that VASP's r²SCAN+rVV10 gave after the learned potential's quench.", "known_error": "It was about 4% under the measured density in 32 chalcogenide glasses and films.", "g_per_cm3": 5.49}, "thermal_conductivity": {"method": "Calculated by the harmonic theory of Allen and Feldman, in r²SCAN+rVV10 without spin, by our plane-wave PAW DFT code. That relaxed the cell's atoms again at its volume, to 0.003 eV/Å, and found its force constants by perturbation theory, at 300 eV and Γ. They were interpolated to 4×4×4 wavevectors, with the long-ranged forces of the Born charges. A mode's diffusivity sums its couplings to the others by the heat flux, and we gave that sum's delta function a Gaussian's standard deviation of 0.31 meV, which is four spacings of the lower half of the modes. The modes have Bose–Einstein statistics, and the structure is frozen at every temperature. Anharmonicity, the long free paths of sound waves, any electrons' heat and a film's interfaces are left out.", "known_error": "It usually reads low, and it failed its check on changes. For about 35 chalcogenide glasses and films at room temperature, it gave a median of about 0.75 of the measured value, and 0.6 to 1.15 for eight in ten. Most bulk selenides read about 0.7, as did Ge₂Sb₂Te₅, the best-measured film, while one laboratory's films and two Te-rich glasses mostly read high. It followed the changes among bulk Ge–Ga–Se glasses, but among like tellurides it did worse than assuming none. Other temperatures are unchecked, and many such glasses soften or crystallise below 600 K.", "at_300_k_w_per_m_k": 0.133, "along_x_y_and_z_at_300_k_w_per_m_k": [0.134, 0.11, 0.155], "by_temperature_w_per_m_k": {"100 K": 0.126, "150 K": 0.13, "200 K": 0.132, "250 K": 0.133, "300 K": 0.133, "400 K": 0.134, "500 K": 0.134, "600 K": 0.134}}, "dielectric_response": {"method": "Perturbation theory in r²SCAN+rVV10 by our DFT code, on one shifted k-point, with the ions' part from the harmonic modes at Γ. One soft mode can dominate that part in a cell.", "known_error": "These weren't checked against measurements, and defect levels in a quenched cell's gap can inflate them. In 99 chalcogenide cells the electronic constant was a median 6% above that of a method in VASP, and the static one 9%. In this cell, the program warned that the k-points may be too few for this response.", "electronic_dielectric_constant": 17.6, "static_dielectric_constant": 32.9, "mean_born_charges_e": {"As": 0.66, "Sb": 3.37, "Te": -1.21}}, "run_times": ["r²SCAN+rVV10 relaxation, perturbation theory with a field and Allen–Feldman sums in our DFT code (98 atoms): 1,274 s on 16 vCPUs (AMD EPYC)."]}